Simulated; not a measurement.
{"formula": "Ba2PtZn3", "space_group": "Fmmm", "property": "surface energy and work function", "of": {"face": "(0 1 0)", "termination": "half a plane of BaZn2, with BaPtZn at 2.27 Å beneath it as cut"}, "method": {"name": "r²SCAN on a slab", "program": "dft", "known_error": "In our r²SCAN tests, work functions were 0.2 eV too low on average and up to 0.7 (37 faces of 16 crystals), and five elements' mean surface energies within 21% of measurement; compounds' are untested."}, "notes": ["The surface stress is rough: in our test on one face of a metal, it went from 0.8 to 1.9 N/m with the mesh and the thickness.", "The cut leaves half of one plane on each side, and a face that ends in a whole plane can have very different values.", "The cut breaks 22.6 Ba–Zn (3.42 to 3.55 Å), 5.7 Ba–Pt (3.50 Å) and 5.7 Zn–Zn (2.67 Å) bonds per nm², for the two new faces together.", "The slab is bare and stoichiometric. A learned potential (PET-OMat) chose its cut and starting positions, from which r²SCAN relaxed it. A reconstruction may have been missed, and no other thickness was tried.", "The values leave out spin–orbit coupling."], "values": {"surface_energy_J_per_m2": 0.73, "work_function_eV": 2.66, "tensile_surface_stress_averaged_over_directions_N_per_m": 0.1, "outer_atoms_move_out_from_slab_middle_A": {"Zn": -0.11, "Ba": -0.16}}, "structure": {"cell": {"a": 9.132, "b": 9.164, "c": 15.494}, "sites": [["Ba", "8f", 0.25, 0.25, 0.25], ["Ba", "8g", 0.2433, 0, 0], ["Pt", "8i", 0, 0, 0.1641], ["Zn", "8i", 0, 0, 0.3292], ["Zn", "16m", 0, 0.2469, 0.0854]], "relaxed_in": "r²SCAN", "starting_structure": "a calculated one from the Alexandria database", "slab": {"atoms": 36, "thickness_A": 13.7, "surface_cell": {"a": 8.99, "b": 8.99, "gamma": 119.0}}}, "ground_state": {"method": "r²SCAN", "program": "dft", "energy_above_hull_meV_per_atom": 46, "magnetic_order": "none"}, "notes_on_the_results": {"notes": ["Another cut of this face gives 0.69 J/m², as the mean of its two sides."]}, "run_times": {"this_property": ["The learned potential PET-OMat, first guess at the structure, which DFT may not use (12 atoms): 7 s on 4 vCPUs (AMD EPYC).", "The learned potential PET-OMat, screening and relaxations of candidate slabs, 3 runs (at most 112 atoms): from 35 s (1 face) to 5.8 min (13 faces) on 16 vCPUs, summing to 7.4 min.", "r²SCAN relaxation in a fixed cell, 5 runs (cell with vacuum): from 29 s (36 atoms, 25 k-points, 4 steps) to 1.8 min (48 atoms, 16 k-points, 5 steps) on 16 vCPUs, summing to 5.7 min.", "r²SCAN single point, 9 runs: from 25 s (12 atoms, 693 k-points) to 1.9 min (48 atoms, 36 k-points, cell with vacuum) on 16 vCPUs, summing to 9.8 min.", "Together these used 6.1 vCPU-hours.", "These runs were for 5 cuts of its faces together."]}}